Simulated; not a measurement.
{"material": "amorphous SiO₂/largely crystalline HfO₂ with an oxide layer of 50% Ag and 50% Sn", "family": "dipole layers between amorphous silica and largely crystalline hafnia", "design": {"dopant": "Ag", "codopant": "Sn", "share": 50}, "added_cations_1e14_per_cm2": {"Ag": 3.63, "Sn": 3.63}, "method": "Learned potentials made this structure. NEP89 quenched the two films, and PET-MAD relaxed them, and then, with every mass set to 25 u, melted the middle of the stack at 5000 K, held it at 3200 K for 4.5 ps, cooled it to 1400 K in 9 ps and then to 100 K, and relaxed it. r²SCAN at 500 eV (PAW, Γ point, dipole correction) then relaxed it for up to 12 steps, towards 0.12 eV/Å. Atoms tagged 0 stayed where the potentials put them, and those tagged 2 moved as one body. The undoped stacks' and crystalline oxides' values were calculated beforehand in the DFT code, with the same PAW files. A threshold shift is the vacuum step of a blank, which is the same stack with a layer of HfO₂, less this stack's.", "check_against_measurements": "This method missed its check: for six elements, differences between mean shifts were 0.32 V off, where 0.25 was allowed and predicting no change gives 0.44. That supports a large change's direction, and not its size. The other quantities are unchecked. No measured shift was compared for Ag. No measured shift was compared for Sn.", "limits": "There is no silicon channel, gate metal or fixed charge, and the layer was put at the interface by hand. The potentials have no explicit long-range electrostatics. PET-MAD's energies favour large dipoles more than r²SCAN's do, so it probably exaggerates differences between layers. The slab's free faces can set its gap. The melt's height is fixed by an assumed volume for each oxide, which the added thickness mostly repeats.", "note": "This is one small glass. Its step scatters from glass to glass by 0.6 to 1.2 V, depending on the layer, so only the mean of many is a prediction. A state's shares are as the DFT code divides it among the atoms, and another division would give other shares.", "zero_of_the_shifts": "The blank only adds HfO₂ to HfO₂, which should shift nothing, yet its vacuum step lies 0.26 ± 0.05 V from that of the stack with no layer, for an unknown cause. So the zero of these shifts is unsure by about that much, and those from the blank were mostly more negative than the measured ones.", "threshold_shift_of_all_cells_V": {"mean": -0.548, "standard_error": 0.089, "cells": 108, "mean_from_the_stack_with_no_layer": -0.274}, "r2SCAN": {"vacuum_step_hafnia_less_silica_eV": -1.589, "slab_gap_eV": 1.919, "highest_filled_state_shares": {"O": 0.4, "Si": 0.02, "Hf": 0.0, "Ag": 0.57, "Sn": 0.01}, "lowest_empty_state_shares": {"O": 0.53, "Si": 0.05, "Hf": 0.02, "Ag": 0.14, "Sn": 0.26}, "threshold_shift_V": -0.091, "largest_force_left_eV_per_angstrom": 2.076, "dopants": {"Ag": {"effective_coordination_number": 2.87, "oxygen_bond_angstrom": 2.301, "share_of_its_oxygens_on_Si": 0.33, "share_of_its_oxygens_on_Hf": 0.58}, "Sn": {"effective_coordination_number": 4.78, "oxygen_bond_angstrom": 2.01, "share_of_its_oxygens_on_Si": 0.5, "share_of_its_oxygens_on_Hf": 0.5}}, "Si_O_Si_bridges": 41, "oxygens_on_one_Si": 14, "O_O_bonds": 0}, "structure_from_the_learned_potentials": {"cell_angstrom": [10.5, 10.5, 29.0], "elements": "O O Si O O Si O Si Si O O O Si O O O O O O O O O O Si O O O O O Si Si O Si Si O O O O Si O O O O Si Si O Si Si Si O O Si Si O Si O O O Si O O O Si O Si O O Si O O O Si O O Hf O O O Hf O Hf O O O O O O Hf O O Hf O O O O O Hf O Hf O Hf O Hf O Hf Hf O Hf Hf Hf O Hf O O Hf O O Hf O Hf O Hf O O O O O O O O Hf Hf O Hf O O O O Hf O Hf O O O O O Ag O O O O Sn Sn Ag Ag O Sn O Ag O O Sn", "tags": "101110010000011110111100011001100101111000100010100000101101001000011010121221211211122112111121122211222212222121212122112212211112111222211212111111111111111111", "positions_angstrom": [[5.221, 5.209, 12.854], [4.267, 9.809, 8.921], [3.029, 0.736, 12.229], [3.831, 1.876, 13.113], [1.548, 0.603, 12.9], [1.011, 0.326, 6.874], [6.202, 9.382, 7.0], [8.888, 7.696, 12.055], [4.406, 6.244, 7.342], [1.91, 1.123, 5.772], [3.037, 5.492, 7.733], [6.726, 3.792, 5.313], [10.164, 8.204, 6.761], [1.244, 6.423, 9.882], [9.802, 8.593, 13.024], [3.845, 9.795, 12.46], [8.224, 3.405, 11.668], [7.624, 4.59, 7.731], [2.558, 8.81, 10.452], [8.495, 6.322, 12.831], [0.662, 2.947, 13.755], [2.848, 0.858, 10.598], [8.337, 10.475, 7.991], [10.288, 6.881, 9.302], [7.386, 8.302, 9.039], [1.757, 3.873, 9.419], [7.512, 8.491, 11.666], [5.408, 3.419, 7.594], [9.9, 5.67, 8.296], [3.752, 8.42, 11.499], [4.283, 4.017, 17.875], [10.489, 1.35, 7.579], [3.357, 1.663, 6.299], [1.748, 5.04, 10.513], [8.288, 2.269, 6.659], [0.796, 4.638, 11.763], [3.277, 5.174, 11.036], [7.495, 4.361, 14.108], [6.698, 7.758, 10.426], [9.252, 4.658, 5.809], [2.946, 2.609, 7.58], [0.332, 9.541, 6.148], [5.137, 8.109, 10.742], [2.288, 4.052, 7.908], [7.985, 3.82, 6.341], [8.599, 2.178, 9.295], [7.534, 2.442, 10.523], [4.647, 9.438, 7.38], [2.788, 10.127, 9.479], [0.233, 6.815, 6.126], [1.908, 10.267, 8.098], [6.268, 4.406, 8.584], [8.918, 1.454, 7.897], [4.84, 5.424, 5.976], [1.076, 4.465, 13.34], [10.433, 8.205, 8.375], [3.427, 7.231, 12.571], [6.415, 3.588, 9.968], [7.622, 9.087, 7.654], [9.513, 7.268, 10.638], [4.16, 0.255, 6.527], [5.475, 5.844, 8.551], [0.889, 1.382, 14.18], [4.175, 7.852, 7.133], [10.364, 5.351, 6.764], [8.543, 8.26, 6.601], [1.026, 4.237, 6.907], [3.723, 5.598, 12.53], [2.681, 4.834, 13.583], [4.233, 2.712, 5.383], [6.857, 1.146, 11.109], [5.255, 3.833, 5.998], [8.38, 7.595, 19.598], [6.815, 0.736, 23.627], [6.866, 2.536, 19.572], [6.818, 4.236, 23.637], [1.564, 0.734, 23.628], [7.497, 9.935, 15.0], [2.86, 9.477, 23.258], [3.039, 7.592, 19.819], [6.784, 5.996, 19.489], [9.586, 2.484, 21.868], [5.69, 0.802, 19.935], [6.628, 7.245, 17.815], [4.801, 7.979, 16.101], [9.257, 7.736, 23.68], [6.864, 5.983, 21.675], [8.803, 5.617, 14.862], [5.801, 4.212, 20.155], [6.86, 9.486, 21.67], [1.719, 6.029, 19.408], [0.45, 0.811, 20.093], [5.073, 5.418, 18.128], [5.654, 7.761, 20.02], [6.864, 2.492, 21.673], [10.466, 8.123, 16.116], [9.652, 4.042, 18.181], [1.612, 5.98, 21.675], [2.862, 2.48, 23.261], [6.816, 7.737, 23.629], [7.201, 9.259, 19.531], [6.936, 6.171, 10.604], [8.112, 9.483, 23.254], [4.332, 9.479, 21.868], [0.198, 0.734, 22.154], [8.113, 2.482, 23.258], [6.08, 9.783, 17.878], [8.113, 5.983, 23.26], [2.861, 5.978, 23.263], [0.197, 7.733, 22.154], [4.005, 7.73, 23.685], [4.586, 0.593, 18.128], [4.01, 4.228, 23.687], [1.94, 1.421, 15.404], [5.446, 7.73, 22.158], [0.568, 7.753, 19.926], [4.335, 5.98, 21.875], [9.613, 0.699, 18.517], [1.564, 7.73, 23.63], [0.201, 4.233, 22.158], [2.678, 6.462, 17.646], [2.048, 9.421, 19.58], [9.257, 0.73, 23.679], [9.584, 9.484, 21.862], [8.136, 4.506, 19.364], [4.005, 0.725, 23.681], [1.615, 2.49, 21.674], [0.059, 5.968, 18.126], [0.548, 4.229, 19.988], [2.956, 3.99, 18.879], [4.354, 7.481, 18.101], [5.451, 4.232, 22.162], [9.053, 4.478, 16.408], [1.695, 2.477, 19.593], [2.956, 0.932, 19.36], [4.337, 2.483, 21.874], [1.61, 9.481, 21.671], [9.26, 4.231, 23.681], [5.446, 0.73, 22.155], [8.576, 9.491, 17.75], [9.919, 7.938, 18.166], [1.568, 4.233, 23.636], [8.246, 0.486, 19.91], [9.585, 5.983, 21.871], [8.06, 7.41, 15.372], [0.407, 2.377, 18.045], [8.371, 2.313, 14.107], [0.579, 9.632, 18.232], [4.641, 0.86, 16.107], [3.806, 3.811, 16.295], [10.012, 0.651, 14.642], [9.381, 9.178, 14.866], [3.71, 2.23, 15.111], [1.75, 6.57, 15.684], [7.0, 0.21, 12.972], [5.231, 2.68, 18.171], [6.692, 8.579, 16.3], [0.245, 5.489, 14.253], [3.918, 9.247, 14.645], [3.474, 9.37, 18.101], [8.34, 2.3, 18.147], [7.084, 4.952, 12.185]]}, "structure_after_r2SCAN": {"cell_angstrom": [10.5, 10.5, 29.0], "elements": "O O Si O O Si O Si Si O O O Si O O O O O O O O O O Si O O O O O Si Si O Si Si O O O O Si O O O O Si Si O Si Si Si O O Si Si O Si O O O Si O O O Si O Si O O Si O O O Si O O Hf O O O Hf O Hf O O O O O O Hf O O Hf O O O O O Hf O Hf O Hf O Hf O Hf Hf O Hf Hf Hf O Hf O O Hf O O Hf O Hf O Hf O O O O O O O O Hf Hf O Hf O O O O Hf O Hf O O O O O Ag O O O O Sn Sn Ag Ag O Sn O Ag O O Sn", "tags": "101110010000011110111100011001100101111000100010100000101101001000011010121221211211122112111121122211222212222121212122112212211112111222211212111111111111111111", "positions_angstrom": [[5.307, 4.945, 12.807], [4.267, 9.809, 8.921], [3.254, 0.783, 12.083], [4.064, 2.05, 12.679], [1.879, 0.619, 12.954], [1.011, 0.326, 6.874], [6.202, 9.382, 7.0], [9.019, 7.816, 12.022], [4.406, 6.244, 7.342], [1.91, 1.123, 5.772], [3.037, 5.492, 7.733], [6.726, 3.792, 5.313], [10.164, 8.204, 6.761], [1.261, 6.462, 9.863], [10.076, 8.804, 12.733], [4.042, 9.835, 12.358], [8.184, 3.336, 11.691], [7.624, 4.59, 7.731], [2.619, 8.774, 10.482], [8.773, 6.36, 12.765], [0.831, 2.916, 13.635], [2.849, 0.847, 10.508], [8.337, 10.475, 7.991], [10.288, 6.881, 9.302], [7.386, 8.302, 9.039], [1.762, 3.898, 9.433], [7.568, 8.497, 11.706], [5.408, 3.419, 7.594], [9.9, 5.67, 8.296], [3.872, 8.441, 11.485], [5.108, 4.392, 17.283], [10.489, 1.35, 7.579], [3.357, 1.663, 6.299], [1.789, 5.096, 10.496], [8.288, 2.269, 6.659], [0.882, 4.783, 11.814], [3.345, 5.237, 10.96], [7.702, 4.569, 14.27], [6.779, 7.749, 10.458], [9.252, 4.658, 5.809], [2.946, 2.609, 7.58], [0.332, 9.541, 6.148], [5.208, 8.076, 10.686], [2.288, 4.052, 7.908], [7.985, 3.82, 6.341], [8.599, 2.178, 9.295], [7.486, 2.468, 10.463], [4.647, 9.438, 7.38], [2.784, 10.081, 9.465], [0.233, 6.815, 6.126], [1.908, 10.267, 8.098], [6.268, 4.406, 8.584], [8.918, 1.454, 7.897], [4.84, 5.424, 5.976], [1.197, 4.458, 13.361], [10.433, 8.205, 8.375], [3.64, 7.204, 12.586], [6.41, 3.633, 9.965], [7.622, 9.087, 7.654], [9.493, 7.302, 10.58], [4.16, 0.255, 6.527], [5.475, 5.844, 8.551], [1.381, 1.552, 14.199], [4.175, 7.852, 7.133], [10.364, 5.351, 6.764], [8.543, 8.26, 6.601], [1.026, 4.237, 6.907], [3.867, 5.557, 12.445], [2.858, 4.731, 13.509], [4.233, 2.712, 5.383], [6.709, 1.169, 10.899], [5.255, 3.833, 5.998], [9.168, 7.895, 18.904], [7.677, 1.006, 22.926], [7.716, 2.822, 18.892], [7.68, 4.505, 22.936], [2.426, 1.003, 22.927], [8.161, 10.457, 14.563], [3.721, 9.746, 22.558], [3.842, 7.922, 19.193], [7.713, 6.225, 18.691], [10.447, 2.753, 21.167], [6.496, 1.091, 19.253], [7.27, 7.902, 17.192], [5.317, 8.268, 15.442], [10.118, 8.005, 22.979], [7.725, 6.252, 20.974], [9.015, 5.928, 14.842], [6.646, 4.488, 19.403], [7.722, 9.755, 20.969], [2.574, 6.301, 18.759], [1.276, 1.071, 19.334], [5.919, 5.789, 17.462], [6.516, 7.936, 19.347], [7.726, 2.762, 20.972], [11.08, 8.117, 15.509], [10.386, 4.399, 17.743], [2.474, 6.249, 20.974], [3.724, 2.749, 22.56], [7.678, 8.006, 22.928], [7.941, 9.552, 18.761], [6.978, 6.16, 10.697], [8.973, 9.752, 22.553], [5.194, 9.748, 21.167], [1.06, 1.003, 21.453], [8.974, 2.751, 22.557], [6.961, 10.395, 17.11], [8.974, 6.252, 22.56], [3.722, 6.247, 22.562], [1.059, 8.002, 21.454], [4.867, 7.999, 22.985], [5.366, 1.012, 17.466], [4.872, 4.498, 22.986], [2.6, 1.826, 15.139], [6.308, 8.0, 21.457], [1.387, 8.027, 19.258], [5.196, 6.25, 21.174], [10.454, 0.985, 17.656], [2.425, 7.999, 22.93], [1.062, 4.503, 21.457], [3.472, 6.743, 17.024], [2.834, 9.75, 18.895], [10.118, 1.0, 22.978], [10.445, 9.753, 21.161], [9.092, 4.548, 19.186], [4.866, 0.994, 22.98], [2.476, 2.759, 20.973], [0.908, 6.183, 17.512], [1.347, 4.504, 19.326], [3.804, 4.32, 18.327], [5.119, 7.783, 17.548], [6.313, 4.502, 21.461], [8.942, 5.695, 16.837], [2.48, 2.765, 18.911], [3.752, 1.264, 18.676], [5.198, 2.752, 21.173], [2.472, 9.75, 20.971], [10.121, 4.5, 22.98], [6.307, 1.0, 21.455], [9.412, 9.706, 16.977], [10.705, 8.144, 17.571], [2.429, 4.502, 22.935], [9.074, 0.798, 19.028], [10.446, 6.252, 21.17], [8.506, 7.87, 14.812], [1.135, 2.763, 17.388], [8.007, 2.374, 14.802], [1.404, 9.851, 17.506], [5.308, 1.376, 15.415], [4.507, 4.248, 15.762], [10.741, 0.765, 14.955], [9.929, 9.442, 14.623], [4.231, 2.783, 14.508], [2.613, 7.311, 15.051], [7.327, 0.522, 12.712], [6.061, 3.039, 17.484], [7.103, 9.056, 15.587], [0.377, 5.321, 14.444], [3.942, 9.904, 14.766], [4.346, 9.717, 17.473], [9.093, 2.698, 17.286], [7.287, 4.973, 12.271]]}, "run_times": ["melt and quench of 2 cells with the learned potential PET-MAD, 64 runs (162 atoms): 2,588 to 4,811 s each on 4 vCPUs (AMD EPYC, Intel Xeon).", "r²SCAN relaxation, 127 runs (162 atoms): 123 to 1,212 s each on 16 vCPUs (AMD EPYC, Intel Xeon).", "HSE06 single point, 3 runs (162 atoms): 427 to 565 s each on 16 vCPUs (AMD EPYC)."]}